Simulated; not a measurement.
{"formula": "Sr3CoIrO6", "space_group": "C2/c", "property": "dielectric response", "method": {"name": "r²SCAN+U (U = 2.3 eV on Co) finite displacements for the vibrations and the Born charges, by forces and Berry phases, and HSE06 perturbation theory for the electronic permittivity, at 0 K, in its magnetic order", "program": "dft", "known_error": "In our tests of this method on magnetic insulators in which HSE06 gave a value, most of them with a U, the electronic permittivity was typically 5% from the measured one (12 crystals, whose mean errors reached 10%), and the static one typically 7% (15, many measured at room temperature, whose mean errors reached 21%), but no tested crystal had a moment on a 4d or 5d metal."}, "notes": ["Perturbation theory here doesn't take r²SCAN with spin, so the electronic permittivity is HSE06's, on the same structure.", "The indices and the reflectance, at normal incidence, hold well below the gap and above the vibrations, and the polarisability is by Clausius and Mossotti's relation. A single permittivity is a mean over directions, and the single index and the reflectance follow from the mean electronic permittivity. The principal indices are listed lowest first, and the birefringence is their spread.", "Tensors have x along a and y in the plane of a and b, and a Born tensor is that of the atom at its site's listed position, with a row for each direction of the field. An element's sites are numbered in the structure's order.", "The listed frequencies are harmonic, at Γ and transverse, with each degenerate set given once. Stability away from Γ wasn't calculated.", "The values leave out spin–orbit coupling.", "The remaining notes are on the crystal's structure and ground state.", "The magnetic orders were compared without spin–orbit coupling, which is strong on Ir, and can change which is lowest.", "r²SCAN+U can choose the wrong magnetic order, or give one to a crystal that really has none.", "With a U, an order of the d orbitals can distort a crystal far more than it really does."], "caution": "Some of these results are doubtful; see the notes after them.", "structure": {"cell": {"a": 9.39, "b": 9.62, "c": 6.605, "beta": 93.19}, "sites": [["Sr", "4e", 0, 0.113, 0.25], ["Sr", "8f", 0.1822, 0.4308, 0.3826], ["Co", "4e", 0, 0.7436, 0.25], ["Ir", "4c", 0.25, 0.25, 0], ["O", "8f", 0.0564, 0.3453, 0.0289], ["O", "8f", 0.1267, 0.0889, 0.9073], ["O", "8f", 0.2289, 0.3189, 0.7141]], "relaxed_in": "r²SCAN+U (U = 2.3 eV on Co)", "starting_structure": "a calculated one from the Materials Cloud three-dimensional crystals database, as copied in the data set Massive Atomic Diversity"}, "values": {"static_permittivity": 12.5, "electronic_permittivity": 4.4, "ionic_permittivity": 8.12, "refractive_index": 2.1, "principal_refractive_indices": [2.01, 2.017, 2.258], "birefringence": 0.248, "reflectance_below_the_gap": 0.126, "electronic_polarisability_Å3_per_formula_unit": 18.9, "static_permittivity_tensor": [[12.7, 0, 0.1], [0, 12.0, 0], [0.1, 0, 12.8]], "electronic_permittivity_tensor": [[4.65, 0, 0.51], [0, 4.04, 0], [0.51, 0, 4.52]], "born_charges_e": [{"site": "Sr1", "mean": 2.67, "tensor": [[2.87, 0, -0.33], [0, 2.71, 0], [-0.52, 0, 2.43]]}, {"site": "Sr2", "mean": 2.69, "tensor": [[2.32, 0.09, -0.22], [0.16, 2.91, 0.22], [-0.17, 0.27, 2.83]]}, {"site": "Co", "mean": 1.48, "tensor": [[1.65, 0, 0.37], [0, 1.08, 0], [0.48, 0, 1.71]]}, {"site": "Ir", "mean": 3.21, "tensor": [[3.45, 0.75, 1.69], [0.62, 2.43, -0.59], [1.44, -0.32, 3.73]]}, {"site": "O1", "mean": -1.98, "tensor": [[-2.38, 0.44, -0.01], [0.45, -1.66, -0.21], [0.1, -0.33, -1.9]]}, {"site": "O2", "mean": -2.19, "tensor": [[-1.96, -0.49, -0.55], [-0.59, -2.69, -0.2], [-0.35, -0.22, -1.93]]}, {"site": "O3", "mean": -2.2, "tensor": [[-1.97, -0.23, -0.09], [-0.2, -1.69, 0.64], [-0.28, 0.42, -2.93]]}], "infrared_active_frequencies_cm-1": [102, 115, 116, 123, 126, 131, 141, 142, 145, 170, 171, 186, 188, 193, 244, 275, 290, 302, 307, 317, 322, 355, 356, 378, 387, 399, 481, 505, 515, 529, 547, 571, 574], "permittivity_that_each_adds": [0.28, 0.01, 0.22, 0.09, 0.0, 0.19, 0.58, 0.01, 0.37, 0.92, 1.11, 0.16, 0.49, 0.0, 0.35, 0.01, 0.23, 0.03, 0.03, 0.43, 0.44, 0.55, 0.0, 0.09, 0.11, 0.22, 0.0, 0.17, 0.03, 0.34, 0.3, 0.3, 0.05], "other_optical_frequencies_cm-1": [70, 114, 117, 124, 130, 133, 157, 158, 169, 179, 185, 194, 200, 203, 211, 227, 255, 255, 306, 340, 343, 347, 375, 436, 561, 574, 595, 600, 626, 649], "highest_polar_longitudinal_frequency_cm-1": 660}, "ground_state": {"method": "r²SCAN+U", "program": "dft", "energy_above_hull_meV_per_atom": 0, "magnetic_order": "ferromagnetic", "kind_of_order_is_decided_in_this_method": false}, "notes_on_the_results": {"notes": ["Of the 8.12 that the ions add to the mean permittivity, 1.11 comes from the vibration at 171 cm⁻¹ (kinetic energy 51% Sr, 29% Co and 14% Ir) and 0.92 from that at 170 cm⁻¹ (59% Sr, 20% Ir and 15% Co). The lowest vibration that adds 0.1 or more is at 102 cm⁻¹ (43% Ir, 37% Co and 13% Sr), and adds 0.28. The polar vibrations' mean frequency, weighted by what each adds and taken over inverse squares, is 190 cm⁻¹.", "The lowest optical vibration's kinetic energy is 58% Co, 28% Sr and 13% O, and the highest one's 100% O.", "Where the gap without exact exchange is narrow or closed, as it is here, HSE06's electronic permittivity can be far off.", "The structure's symmetry forbids piezoelectricity.", "For comparison, the crystal was relaxed again and calculated wholly in PBEsol, with a U of 3.32 eV on Co and 2.5 eV on Ir. Its volume there is 2.1% smaller. That gives a mean electronic permittivity of 5.53 and a static one of 14.0, with the lowest vibration at 60 cm⁻¹. That relaxation, and any run in PBEsol with phonons or Berry phases, count in this record's times, but not in its values.", "The remaining notes are on the crystal's structure and ground state.", "The crystal's relaxation began in space group R-3c with 22 atoms in the primitive cell, and didn't keep that symmetry.", "The magnetic order is undecided, since the lowest states are too close to rank with confidence.", "The crystal has moments on Ir, which has no U, and in our tests on such compounds the gap in r²SCAN+U was typically a third of HSE06's."]}, "run_times": {"this_property": ["r²SCAN+U finite-difference Γ-point phonons with their ground state (22 atoms, 128 k-points, spin-polarised): 77 min on 16 vCPUs (AMD EPYC).", "r²SCAN+U single point with Berry-phase polarisation, 34 runs (22 atoms, 6×6×6 k-mesh, spin-polarised): 3.6 to 10 min each on 16 vCPUs (AMD EPYC), summing to 4.2 h.", "HSE06 single point (22 atoms, 30 k-points, spin-polarised): 9.0 min on 16 vCPUs (AMD EPYC).", "HSE06 DFPT permittivity and Born charges with their ground state (22 atoms, 30 k-points, spin-polarised): 62 min on 32 vCPUs (AMD EPYC).", "PBEsol+U single point, 4 runs (22 atoms, spin-polarised): from 14 s (16 k-points, light settings) to 21 s (32 k-points) on 4 vCPUs (AMD EPYC), summing to 69 s.", "PBEsol+U single point (22 atoms, 128 k-points, spin-polarised): 18 s on 16 vCPUs (AMD EPYC).", "PBEsol+U search for the lowest filling of the orbitals, 2 runs (22 atoms, 12 k-points, spin-polarised, light settings): 11 s to 1.9 min each on 4 vCPUs (AMD EPYC).", "PBEsol+U relaxation, 2 runs (22 atoms, spin-polarised): 22 s (128 k-points, 2 steps) and 33 s (75 k-points, 8 steps) on 16 vCPUs (AMD EPYC).", "PBEsol+U single point with band energies, 2 runs (22 atoms, 128 k-points, spin-polarised): 36 s (bands at 114 k-points) and 57 s (bands at 29 k-points) on 16 vCPUs.", "PBEsol+U DFPT Γ-point phonons, permittivity and Born charges with their ground state (22 atoms, 128 k-points, 128-point k-mesh for the field's response in a reduced basis, spin-polarised): 70 min on 32 vCPUs (AMD EPYC).", "Together these used 162 vCPU-hours."]}}